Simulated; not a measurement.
{"film": "amorphous Ga–Zn oxide (Ga:Zn = 2:1)", "defect": "one H in an oxygen vacancy", "method": "Plane-wave PAW DFT in VASP 6.6.1, with the potentials In_d, Ga_d_GW, Zn, O and H, at 450 eV, in a periodic amorphous cell of about 72 metal atoms, made self-consistent at the one k-point (¼, ¼, ¼). Each run begins with a rough one in PBEsol, which in a charged cell gives a BRMIX warning, as it starts from neutral atoms. Every run is a single point at a structure that r²SCAN relaxed in our DFT code, in a cell that a learned potential had quenched. A defect's structure is a minimum from a search about one site. It needn't be the lowest there, nor its charge the stable one. The cell has one defect for about 100 O, and a uniform background cancels any charge. Its O are matched to the perfect film's by the least movement, which also names any vacant site, and a distance from the defect is from the nearest of that site and its H. r²SCAN and LAK are meta-GGAs, and HSE06 is a screened hybrid. A quadrupole coupling, as NMR sees it, is C_Q = eQV_zz/h, where V_zz is the largest principal value in size of the electric field gradient at the nucleus, with the atoms at rest and no spin. η is that tensor's asymmetry, from 0 to 1, and near 1 the sign of C_Q means little. Q is 2.85783 for ²H, −25.58 for ¹⁷O, 772 for ¹¹⁵In, 107 for ⁷¹Ga and 122 for ⁶⁷Zn, in mb (Pyykkö, Mol. Phys. 116, 1328, 2018), the last good to 8%. The cores are frozen, so their polarisation is left out. The atoms described are any H, any hydroxyl's O, the nearest metal to any H on metal and, where electrons are trapped, the nearby metal or pair of metals whose spheres gain most s electrons in r²SCAN. Beside an H, those must also match the metals that hold the electrons in our DFT code. If that leaves no O or no metal, the most changed one is added, which is that within 4 Å whose 1s level the defect moves most, up or down. In, Ga and Zn count as bonded to O within 2.65, 2.35 and 2.5 Å, and to H within 2.45, 2.2 and 2.25, and H to O within 1.3.", "film's_making": "The film is modelled by 8 cubic, periodic and stoichiometric cells of 168 atoms, with no surface and no hydrogen of their own. A learned potential cooled each from a melt, at 10 K/ps from 1,900 to 700 K, at no pressure. r²SCAN relaxed the cells to zero pressure, though a cube keeps a shear stress of about 1 GPa, and aged them: it put a vacancy (neutral, and +2) or a proton at each O, or a hydride beside each metal atom, relaxed, undid that and relaxed again, and kept any form that was over 0.04 eV lower with no O–O or metal–metal bond. A wider search can still find lower ones. A sputtered or ALD film isn't made so, and its structure may differ.", "known_errors": "Against PySCF's r²SCAN with all electrons in 11 small molecules, the gradients at In, Ga and Zn were on average 10 to 12% too small with the usual potentials, and 2 to 4% with semicore ones, which free the next s and p shells. With either they were about 4% too small at O, and 3% too large at H. In four cells of amorphous InGaZnO₄, semicore potentials raised In's by 10%, Ga's by 9% and Zn's by 4%. No value here is corrected for that. In five defects' cells with the usual potentials, a cutoff of 600 eV or four k-points moved an element's in r²SCAN by under 1% on average. No larger cell was tried, and no second code has repeated a film.", "lab_check": "Against seven measured couplings of Zn, Ga and O in crystalline oxides and hydroxides, r²SCAN's median miss was 20%, which misses our bar of 15%, LAK's 20% and HSE06's 18%. r²SCAN's were 20 to 26% too small at three Ga, 43% at the one Zn, and up to 17% too large at three O. With semicore potentials, which we tried afterwards, its median miss was 18%. We found none at In or H, or in a film.", "series": "Quadrupole couplings: single H atoms in oxygen vacancies in amorphous Ga–Zn oxide (Ga:Zn = 2:1)", "cell": {"name": "cell 4, site 104", "atoms_with_no_defect": "Ga48 Zn24 O96", "side_Å": 12.8, "film's_density_g/cm³": 5.08}, "charge": "−1", "hydrogen_is": "H on metal", "metals_about_the_vacant_site_in_the_perfect_film": "Ga2Zn", "atoms_within_4_Å_of_the_defect_or_described_below,_by_their_numbers_in_this_cell,_xyz_in_Å": "the vacant site: -0.15 -0.38 0.14; H 167: 0.00 0.00 0.00; Ga 34: -1.32 1.00 -0.46; Ga 47: 1.24 -0.78 -0.92; O 106: 1.26 -2.56 -0.65; O 102: -1.77 0.20 -2.07; O 117: -0.27 0.32 2.78; O 116: 1.17 0.02 -2.55; O 99: -1.06 2.36 1.22; O 81: 2.86 0.01 -0.56; O 153: -2.91 0.61 0.48; O 84: -0.73 2.59 -1.26; Ga 18: -0.49 -3.28 -0.79; Ga 10: -1.40 -2.87 1.53; O 87: 2.36 -0.80 2.06; O 158: 1.91 2.01 1.71; Ga 32: 2.99 0.63 1.16; Ga 13: 0.31 2.01 2.60; Ga 43: -0.42 0.48 -3.28; Zn 61: 0.89 -1.12 3.23; O 139: -2.56 -1.59 2.30; O 136: 0.03 -2.84 2.80; Ga 17: -3.66 -1.04 0.93; Zn 70: -2.71 -1.52 -2.28; O 98: -1.06 -2.75 -2.55; Zn 68: 2.94 1.18 -2.11; Ga 16: -2.81 1.90 1.82; O 163: -3.59 -2.01 -0.60; Zn 65: -1.85 -0.27 3.71", "about_this_form": ["Its H is bonded as at charge +1, and metals nearby trap the two further electrons. Except in Ga-rich films with no In, such forms nearly always lie over their site's form at +1 in HSE06, even with the Fermi level at the conduction edge."], "nuclei": [{"nucleus": "²H of atom 167", "is": "an H on metal", "neighbours_(and_how_many_O_each_metal_has)": "Ga at 1.72 Å (4 O), Ga at 1.73 Å (3 O); nearest O at 2.73 and 2.81 Å", "C_Q_MHz": {"r²SCAN": 0.072, "LAK": 0.075, "HSE06": 0.076}, "η": {"r²SCAN": 0.19, "LAK": 0.19, "HSE06": 0.19}}, {"nucleus": "¹⁷O of atom 98", "is": "the most changed O within 4 Å", "neighbours_(and_how_many_O_each_metal_has)": "Ga at 1.85 Å (4 O), Ga at 1.93 Å (3 O), Zn at 2.08 Å (4 O)", "from_the_defect_Å": 3.7, "in_the_perfect_film": "Ga at 1.78 Å (4 O), Ga at 1.81 Å (4 O)", "moved_from_there_Å": 0.83, "in_the_perfect_film_in_r²SCAN": {"C_Q_MHz": -4.66, "η": 0.79}, "C_Q_MHz": {"r²SCAN": 5.68, "LAK": 5.34, "HSE06": 5.84}, "η": {"r²SCAN": 0.97, "LAK": 0.98, "HSE06": 0.98}}, {"nucleus": "⁷¹Ga of atom 34", "is": "the nearest metal to an H on metal", "neighbours": "O at 1.86, 1.87, 1.89 and 2.18 Å; H at 1.72 Å; nearest metal Ga at 2.87 Å", "from_the_defect_Å": 1.72, "in_the_perfect_film": "O at 1.84, 1.88, 1.89, 1.91 and 2.25 Å; nearest metal Ga at 2.84 Å", "moved_from_there_Å": 0.1, "in_the_perfect_film_in_r²SCAN": {"C_Q_MHz": -9.5, "η": 0.14}, "C_Q_MHz": {"r²SCAN": 13.5, "LAK": 13.4, "HSE06": 14.4}, "η": {"r²SCAN": 0.26, "LAK": 0.27, "HSE06": 0.24}}, {"nucleus": "⁷¹Ga of atom 10", "is": "a metal with a share of the trapped electrons", "neighbours": "O at 1.89, 1.91 and 1.97 Å; nearest metal Ga at 2.53 Å", "from_the_defect_Å": 3.12, "in_the_perfect_film": "O at 1.79, 1.85, 1.86 and 1.89 Å; nearest metal Zn at 2.76 Å", "moved_from_there_Å": 1.24, "s_electrons_gained_in_r²SCAN": 0.09, "in_the_perfect_film_in_r²SCAN": {"C_Q_MHz": -15.0, "η": 0.96}, "C_Q_MHz": {"r²SCAN": -19.8, "LAK": -21.2, "HSE06": -21.1}, "η": {"r²SCAN": 0.33, "LAK": 0.3, "HSE06": 0.33}}, {"nucleus": "⁷¹Ga of atom 18", "is": "a metal with a share of the trapped electrons", "neighbours": "O at 1.85, 1.90 and 1.93 Å; nearest metal Ga at 2.53 Å", "from_the_defect_Å": 3.07, "in_the_perfect_film": "O at 1.81, 1.82, 1.85 and 1.96 Å; nearest metal Zn at 3.05 Å", "moved_from_there_Å": 1.65, "s_electrons_gained_in_r²SCAN": 0.08, "in_the_perfect_film_in_r²SCAN": {"C_Q_MHz": 19.8, "η": 0.09}, "C_Q_MHz": {"r²SCAN": 14.8, "LAK": 15.4, "HSE06": 15.4}, "η": {"r²SCAN": 0.58, "LAK": 0.68, "HSE06": 0.62}}], "other_atoms_within_4_Å": {"columns": "the atom (and its neighbours), its distance from the defect in Å, C_Q in MHz in the perfect film in r²SCAN, the same here in r²SCAN, LAK and HSE06, and η here in r²SCAN", "rows": ["Ga 47 (3 O and 1 H, was 4 O) 1.73 14.6 -23.1 -23.0 -24.4 0.84", "O 106 (Ga2Zn) 2.71 4.91 6.01 5.62 6.24 0.18", "O 102 (Ga2Zn) 2.73 4.45 4.48 4.12 4.67 0.20", "O 117 (GaZn2) 2.73 5.26 -4.65 -4.43 -4.79 0.94", "O 116 (Ga2Zn) 2.81 4.24 4.39 4.07 4.57 0.64", "O 99 (Ga4) 2.86 -2.39 -1.92 -1.86 -1.98 0.59", "O 81 (Ga2Zn) 2.91 3.07 2.95 2.70 3.12 0.27", "O 153 (Ga3) 2.95 3.95 4.61 4.30 4.82 0.64", "O 84 (Ga3) 2.97 -4.30 -4.23 -3.98 -4.42 0.72", "O 87 (GaZn2) 3.19 4.63 -3.88 -3.64 4.08 1.00", "O 158 (Ga2Zn) 3.26 5.78 5.40 5.01 5.60 0.85", "Ga 32 (4 O) 3.26 13.3 -10.5 10.6 11.1 0.99", "Ga 13 (4 O) 3.30 27.5 29.2 29.7 30.4 0.74", "Ga 43 (4 O) 3.34 -10.6 -6.1 -6.2 -6.4 0.89", "Zn 61 (4 O) 3.34 11.9 13.1 13.3 13.5 0.24", "O 139 (Ga2Zn, was Ga2) 3.46 5.35 5.76 5.43 5.94 0.15", "O 136 (Ga2Zn) 3.63 5.19 5.08 4.66 5.34 0.38", "Ga 17 (4 O) 3.66 -15.9 -14.4 -14.4 -15.1 0.21", "Zn 70 (4 O, was 3 O) 3.70 43.5 8.4 8.7 8.7 0.71", "Zn 68 (5 O, was 4 O) 3.81 23.4 -28.2 -28.6 -29.0 0.79", "Ga 16 (4 O) 3.85 -18.0 -22.5 -22.6 -23.6 0.67", "O 163 (GaZn2) 3.88 4.06 4.27 3.94 4.45 0.78", "Zn 65 (4 O) 3.96 23.9 11.5 11.6 11.7 0.88"]}, "run_times": ["r²SCAN ground state, with core levels and field gradients, in VASP, 2 runs (168 atoms): 624 to 762 s each on 16 vCPUs (AMD EPYC, Intel Xeon).", "LAK ground state, with core levels and field gradients, in VASP (168 atoms): 433 s on 16 vCPUs (Intel Xeon).", "HSE06 ground state, with core levels and field gradients, in VASP (168 atoms): 2,820 s on 16 vCPUs (Intel Xeon)."]}